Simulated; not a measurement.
{"formula": "Zr2Rh2Ga", "space_group": "Immm", "property": "orbital make-up of the electronic states", "method": {"name": "r²SCAN, with Löwdin's projections of the states", "program": "our DFT code", "known_error": "In our tests on 61 crystals, our DFT code and VASP agreed within 0.05 eV on a centre and 1 point on a share nine times in ten, but another choice of orbitals often changes a share by 10 to 60% of itself, and typically moves a centre by 0.1 eV, or by 0.3 for an early metal's d and 0.7 for a metal's p."}, "notes": ["Our DFT code projects the states on free atoms' orbitals, made orthogonal by Löwdin's method, and our own script averages over energy, so counts and shares are approximate.", "A shell's centre is the mean energy of the middle 80% of its filled states, over all its element's atoms, and its marks are the means around their 10% and 90% points. Its count includes its share of the bonds, so a formally empty shell has one too.", "Energies are from the Fermi level, and states are counted down to −12 eV, or −17 for Zr 4d, Ga 4s and Ga 4p. A shell may have gaps between its marks, so its centre is a mean and needn't be a level. Weight in a distant band can pull a mark far out, and the centre too.", "Densities of states are of both spins, and are converged to about 5%, except beside narrow peaks and in dips. Those at the Fermi level are averaged over about 0.1 eV, so beside a steep edge they take in its tail.", "The rest of the states lies in shells that aren't named, such as most elements' outer s, or in no orbital, as between the atoms. Most metals' empty p shells aren't projected on, so their neighbours' counts and shares take in part of that weight."], "structure": {"cell": {"a": 4.19, "b": 5.528, "c": 7.649}, "sites": [["Zr", "4i", 0, 0, 0.2998], ["Rh", "4g", 0, 0.2619, 0], ["Ga", "2b", 0, 0.5, 0.5]], "relaxed_in": "r²SCAN", "starting_structure": "a calculated one from the Alexandria database"}, "values": {"filled_shells": {"Zr 4d": {"electrons_per_atom": 2.9, "centre_eV": -2.42, "lower_mark_eV": -4.9, "upper_mark_eV": -0.3}, "Rh 4d": {"electrons_per_atom": 8.3, "centre_eV": -3.06, "lower_mark_eV": -4.5, "upper_mark_eV": -1.4}, "Ga 4s": {"electrons_per_atom": 1.2, "centre_eV": -7.19, "lower_mark_eV": -8.2, "upper_mark_eV": -2.2}, "Ga 4p": {"electrons_per_atom": 2.3, "centre_eV": -3.18, "lower_mark_eV": -5.1, "upper_mark_eV": -0.5}}, "states_at_the_fermi_level_per_eV_per_atom": 0.77, "mean_states_per_eV_per_atom_in_ranges_from_the_fermi_level": {"−1.5 to 0 eV": 0.67, "−0.3 to 0 eV": 0.79, "0 to 0.3 eV": 0.69, "0 to 1.5 eV": 0.78}, "shares_at_the_fermi_level_percent": {"Zr 4d": 60, "Rh 4d": 18, "Ga 4p": 12, "Ga 4s": 1, "the rest": 9}, "states_at_the_fermi_level_per_eV_per_atom_of_its_element": {"Zr 4d": 1.15, "Rh 4d": 0.35, "Ga 4s": 0.05, "Ga 4p": 0.46}}, "ground_state": {"method": "r²SCAN", "program": "our DFT code", "energy_above_hull_meV_per_atom": 73, "magnetic_order": "none"}, "notes_on_the_results": {"notes": ["Within 1.5 eV of the Fermi level the density of states, per eV and atom and averaged over about 0.1 eV, is highest (0.97) at +1.40 eV. Within 1.5 eV of the Fermi level it is lowest (0.53) at −0.50 eV."]}, "run_times": {"this_property": ["Our DFT code, r²SCAN single point with density of states (5 atoms, 11×11×11 k-mesh, 20×20×20 k-mesh for the density of states): 25 s on 16 vCPUs (Intel Xeon)."]}}